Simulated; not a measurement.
{"formula": "Cd3BeS4", "space_group": "P-43m", "property": "band gap under pressure", "method": {"name": "r²SCAN, from cells of slightly less and more volume with the shape and atoms relaxed, at 0 K", "program": "dft", "known_error": "In our tests of r²SCAN on nine mostly stiff crystals without moments, the gap's dE/d ln V was on average 1.0 eV from the measured one and its dE/dP 7 meV per GPa, though a soft crystal's error per GPa can be many times that."}, "notes": ["The remaining notes are on the crystal's structure and ground state.", "The gap in r²SCAN is typically 20 to 30% too narrow, by our tests."], "structure": {"cell": {"a": 5.616}, "sites": [["Cd", "3c", 0, 0.5, 0.5], ["Be", "1a", 0, 0, 0], ["S", "4e", 0.2216, 0.2216, 0.2216]], "relaxed_in": "r²SCAN", "starting_structure": "a calculated one from the Alexandria database"}, "values": {"gap_slope_with_pressure_meV_per_GPa": 43.2, "gap_slope_with_log_volume_eV": -2.94, "least_direct_gap_slope_with_log_volume_eV": -3.25, "hydrostatic_bulk_modulus_GPa": 68.0}, "ground_state": {"method": "r²SCAN", "program": "dft", "energy_above_hull_meV_per_atom": 51, "band_gap_eV": 2.17, "magnetic_order": "none"}, "notes_on_the_results": {"notes": ["With 2% less and more volume (steps of 0.02 in ln V), and the shape and atoms relaxed, the pressure changes by +1.42 and −1.30 GPa, which is a bulk modulus of 68.0 GPa.", "The r²SCAN gap changes by +59 meV when squeezed and by −59 meV when stretched, so dE/d ln V is −2.94 eV and dE/dP is 43.2 meV per GPa.", "The least direct gap changes by +65 meV when squeezed and by −65 meV when stretched, so its dE/d ln V is −3.25 eV and its dE/dP is 47.8 meV per GPa."]}, "run_times": {"this_property": ["r²SCAN relaxation in a fixed cell, 3 runs (8 atoms, 256 k-points): from 9 s (1 step) to 14 s (2 steps) on 4 vCPUs (AMD EPYC), summing to 35 s.", "r²SCAN single point with band energies, 3 runs (8 atoms, 54 k-points): from 8 s (bands at 18 k-points) to 11 s (bands at 26 k-points) on 4 vCPUs (AMD EPYC), summing to 29 s.", "Together these used 4.3 vCPU-minutes."]}}